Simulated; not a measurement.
{"formula": "LaAuZn2Ge", "space_group": "Imm2", "property": "optical response and colour of a metal", "method": {"name": "r²SCAN", "program": "dft", "known_error": "In our tests on 21 metals, its reflectance near 633 nm missed the measured one by 4 percentage points in the median, but by 19 to 28 in copper, TiN and AuAl₂, and in an earlier test by 38 in VN."}, "notes": ["The spectrum is that of independent particles, without local fields or spin–orbit coupling. The free electrons' damping isn't calculated, but taken as 0.1 eV. The transitions between bands are smeared by 0.1 eV, and their lifetimes, which would smooth peaks and dips, are left out.", "A reflectance is a flat surface's at normal incidence, and the colour is that of its mirror reflection in daylight. They and ε are means over polarisations. The film is free-standing and has that mean ε, and the sunlight is AM1.5G. The sphere is far smaller than the wavelength, and a value for a range is a mean over photon energy.", "r²SCAN puts the filled d bands of Au too high, so any transitions from them begin too low, in a true metal by some tenths of an eV. r²SCAN misplaces the f levels of La, so the transitions from or to them are unreliable.", "The lowest plasmon is taken as the first energy at which ε₁ rises through zero with an ε₂ under 2, or under 5 if that zero is sharp. The strongest peak of energy loss can lie far higher. Over 8 eV ε₁ often grazes zero, so the plasmon can be many eV wide, and another zero could have counted. Its energy hasn't been tested against measurement."], "values": {"unscreened_plasma_energy_of_free_electrons_eV": 4.9, "least_unscreened_plasma_energy_over_polarisations_eV": 4.69, "polarisation_of_plasmon_and_onset": "along c", "lowest_plasmon_eV": 13.08, "interband_onset_eV": null, "reflectance_percent": {"450 nm": 53, "550 nm": 52, "633 nm": 50, "650 nm": 51}, "permittivity_at_633_nm": {"ε1": 1.9, "ε2": 18}, "interband_ε2": {"0.5 eV": 19, "0.75 eV": 21, "1 eV": 22, "1.25 eV": 25, "1.5 eV": 24, "2 eV": 17, "3 eV": 13, "5 eV": 8.4}, "colour_CIELAB": {"L*": 77, "a*": -1, "b*": -1, "C*": 1}, "sunlight_absorbed_by_an_opaque_piece_percent": 44, "daylight_through_a_10_nm_film_percent": 24, "width_of_hyperbolic_range_eV": 0.0, "absorption_of_a_small_sphere_in_water_um2_per_um3": {"400 to 700 nm": 15, "700 to 1350 nm": 5.9}, "mean_interband_ε2_from_800_to_2500_nm": 22}, "structure": {"cell": {"a": 4.293, "b": 4.339, "c": 10.705}, "sites": [["La", "2a", 0, 0, 0], ["Au", "2b", 0, 0.5, 0.2499], ["Zn", "2a", 0, 0, 0.6187], ["Zn", "2b", 0, 0.5, 0.7476], ["Ge", "2a", 0, 0, 0.3882]], "relaxed_in": "r²SCAN", "starting_structure": "a calculated one from the Alexandria database"}, "ground_state": {"method": "r²SCAN", "program": "dft", "energy_above_hull_meV_per_atom": 39, "magnetic_order": "none"}, "notes_on_the_results": {"notes": ["The free electrons' plasma energy is 4.90 eV (4.8 along a, 4.7 along b and 5.2 along c). The plasmon is given for light polarised along c, where the crystal conducts best. That polarisation's ε₁ first rises through zero at 1.16 eV, but with an ε₂ of 19 that is too damped to count as a plasmon. The lowest zero that is sharp, or has little loss, is the plasmon at 13.08 eV.", "Up to 8 eV, the mean ε₂ of the transitions between bands has a local peak of 26 at 1.3 eV. For light polarised along c, the ε₂ of the transitions between bands is already over 1 at 0.3 eV, the lowest energy that is looked at, so no onset is given. A clear window, in which it stays under 1 just above the plasmon, is looked for only where the plasmon lies under 5 eV.", "At 633 nm, by axis, ε is 4.3 + 17i along a, 3.6 + 18i along b and −2.4 + 18i along c. Depending on the polarisation, it reflects 47% along a, 49% along b and 55% along c, a contrast of 8 points.", "The absorption of a small sphere of it in water has no strong, clear peak between 0.5 and 5 eV, but rises to 61 μm² per μm³ by 5 eV. The sphere's plasmon needs ε₁ near −3.5 and a small ε₂.", "From 1.75 eV to 2.55 eV, ε₁ is negative for one polarisation and positive for another, and that is the widest of several such stretches. But to count as hyperbolic it has to be larger in size than ε₂ in both, and no such range is 0.05 eV wide. Within that stretch it comes nearest at 2.20 eV, where ε is 5.8 + 24i along a, 2.9 + 19i along b and −2.3 + 16i along c.", "The remaining notes are on the crystal's structure and ground state.", "The crystal lies 39 meV per atom above another structure of this formula, one built by analogy with a form of BaAuZn₂Ge, in space group I4mm."]}, "run_times": {"this_property": ["r²SCAN single point with independent-particle optics (5 atoms, 576 k-points, 77 bands, k·p interpolation between the k-points): 2.0 min on 4 vCPUs (Intel Xeon)."]}}